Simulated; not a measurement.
{"material": "amorphous SiO₂/largely crystalline HfO₂ with an oxide layer of 50% In and 50% Sr", "family": "dipole layers between amorphous silica and largely crystalline hafnia", "design": {"dopant": "Sr", "codopant": "In", "share": 50}, "added_cations_1e14_per_cm2": {"In": 3.63, "Sr": 3.63}, "method": "Learned potentials made this structure. NEP89 quenched the two films, and PET-MAD relaxed them, and then, with every mass set to 25 u, melted the middle of the stack at 5000 K, held it at 3200 K for 4.5 ps, cooled it to 1400 K in 9 ps and then to 100 K, and relaxed it. r²SCAN at 500 eV (PAW, Γ point, dipole correction) then relaxed it for up to 12 steps, towards 0.12 eV/Å. Atoms tagged 0 stayed where the potentials put them, and those tagged 2 moved as one body. The undoped stacks' and crystalline oxides' values were calculated beforehand in the DFT code, with the same PAW files. A threshold shift is the vacuum step of a blank, which is the same stack with a layer of HfO₂, less this stack's.", "check_against_measurements": "This method missed its check: for six elements, differences between mean shifts were 0.32 V off, where 0.25 was allowed and predicting no change gives 0.44. That supports a large change's direction, and not its size. The other quantities are unchecked. No measured shift was compared for In. Measured with Sr alone, in other stacks: the most negative of five caps of unknown dose (Kirsch et al., Applied Physics Letters, 2008), whose shifts were 0.25 to 0.6 V in size (Sivasubramani et al., VLSI Symposium 2007).", "limits": "There is no silicon channel, gate metal or fixed charge, and the layer was put at the interface by hand. The potentials have no explicit long-range electrostatics. PET-MAD's energies favour large dipoles more than r²SCAN's do, so it probably exaggerates differences between layers. The slab's free faces can set its gap. The melt's height is fixed by an assumed volume for each oxide, which the added thickness mostly repeats.", "note": "This is one small glass. Its step scatters from glass to glass by 0.6 to 1.2 V, depending on the layer, so only the mean of many is a prediction. A state's shares are as the DFT code divides it among the atoms, and another division would give other shares.", "zero_of_the_shifts": "The blank only adds HfO₂ to HfO₂, which should shift nothing, yet its vacuum step lies 0.26 ± 0.05 V from that of the stack with no layer, for an unknown cause. So the zero of these shifts is unsure by about that much, and those from the blank were mostly more negative than the measured ones.", "threshold_shift_of_all_cells_V": {"mean": -0.814, "standard_error": 0.07, "cells": 127, "mean_from_the_stack_with_no_layer": -0.549}, "r2SCAN": {"vacuum_step_hafnia_less_silica_eV": 0.91, "slab_gap_eV": 2.389, "highest_filled_state_shares": {"O": 0.93, "Si": 0.0, "Hf": 0.03, "Sr": 0.03, "In": 0.0}, "lowest_empty_state_shares": {"O": 0.53, "Si": 0.05, "Hf": 0.02, "Sr": 0.03, "In": 0.37}, "threshold_shift_V": -1.364, "largest_force_left_eV_per_angstrom": 0.352, "dopants": {"In": {"effective_coordination_number": 4.47, "oxygen_bond_angstrom": 2.126, "share_of_its_oxygens_on_Si": 0.47, "share_of_its_oxygens_on_Hf": 0.53}, "Sr": {"effective_coordination_number": 5.25, "oxygen_bond_angstrom": 2.485, "share_of_its_oxygens_on_Si": 0.4, "share_of_its_oxygens_on_Hf": 0.6}}, "Si_O_Si_bridges": 44, "oxygens_on_one_Si": 8, "O_O_bonds": 0}, "structure_from_the_learned_potentials": {"cell_angstrom": [10.5, 10.5, 29.0], "elements": "O O Si Si Si O O O Si O O Si O O Si O Si O Si Si O O O O O Si O Si O O O O Si O Si Si O O Si O O O O Si O O O O O O Si O O Si O O O O O O Si O Si O Si Si O O O Si Si O O O O O O O Hf O O Hf O Hf O Hf Hf O Hf O Hf Hf O O Hf O O O Hf O O O O O O Hf O O Hf O O Hf O O Hf O Hf O Hf O Hf Hf Hf O Hf O Hf O O O Hf O O O O O O O O O Hf O O Hf O Sr O O O In O In Sr O O Sr O O In O Sr In", "tags": "111000111001100110111010000111100000001000100111101011110011111010111000221111211121221112211211222122211221112111112111122122111212121122111112111111111111111111", "positions_angstrom": [[5.116, 8.57, 10.349], [10.282, 1.324, 8.95], [0.985, 6.413, 10.789], [5.177, 0.056, 6.772], [10.236, 8.836, 7.157], [8.065, 0.122, 8.471], [3.529, 3.063, 11.73], [1.406, 0.252, 10.678], [6.513, 9.204, 14.379], [1.141, 4.42, 7.551], [4.697, 5.555, 5.591], [2.01, 3.483, 11.375], [8.822, 1.561, 16.22], [2.021, 5.082, 5.186], [1.091, 3.98, 5.985], [1.833, 7.506, 11.588], [6.293, 8.629, 11.538], [6.965, 6.523, 6.734], [9.423, 10.5, 9.324], [4.78, 4.413, 9.313], [1.111, 6.474, 9.192], [5.476, 10.496, 8.334], [8.146, 6.654, 9.19], [4.266, 1.364, 6.372], [8.49, 2.088, 6.742], [3.159, 6.142, 5.717], [2.283, 10.496, 5.401], [5.404, 10.139, 9.912], [1.652, 5.036, 11.245], [1.676, 2.729, 9.985], [5.403, 5.065, 10.658], [9.384, 10.019, 6.362], [2.674, 8.983, 5.915], [4.204, 9.258, 6.492], [2.622, 1.268, 6.385], [8.585, 3.684, 6.398], [8.774, 4.814, 7.578], [2.877, 6.382, 7.304], [1.352, 1.286, 9.355], [6.706, 0.15, 6.165], [2.934, 7.616, 5.033], [1.292, 8.655, 6.746], [0.311, 9.067, 12.713], [8.154, 0.487, 6.893], [1.854, 2.555, 5.806], [9.89, 6.334, 11.199], [3.228, 4.816, 9.252], [6.514, 8.086, 15.561], [4.831, 2.803, 9.456], [9.471, 7.399, 6.965], [4.712, 2.257, 10.971], [7.084, 4.106, 5.807], [7.807, 4.915, 11.404], [0.262, 10.441, 11.859], [6.756, 10.136, 10.922], [7.468, 7.528, 11.483], [10.009, 3.853, 5.552], [5.543, 4.683, 7.955], [2.463, 8.453, 14.137], [1.072, 3.224, 12.654], [8.301, 6.345, 10.766], [6.114, 2.731, 11.72], [1.381, 7.887, 13.127], [2.164, 1.002, 7.944], [6.281, 4.454, 11.925], [2.068, 5.464, 8.367], [1.504, 0.506, 15.697], [4.452, 0.682, 10.75], [5.675, 10.458, 15.056], [8.352, 6.4, 7.597], [6.032, 5.204, 6.481], [10.206, 9.215, 8.738], [9.413, 3.358, 22.323], [1.907, 10.219, 21.704], [9.565, 1.629, 20.146], [8.428, 5.322, 16.462], [10.477, 1.012, 13.011], [9.855, 8.16, 16.54], [3.349, 8.619, 22.152], [8.008, 3.25, 17.908], [7.71, 4.562, 20.356], [9.134, 8.482, 18.266], [9.991, 8.703, 23.967], [5.939, 3.794, 21.052], [1.938, 1.624, 23.629], [3.118, 1.583, 21.966], [5.832, 10.177, 17.249], [5.08, 5.785, 21.089], [9.2, 3.468, 16.072], [4.167, 3.401, 22.118], [8.724, 1.44, 22.118], [0.584, 0.072, 19.983], [2.941, 8.107, 20.282], [6.848, 4.775, 22.863], [6.047, 0.043, 20.894], [10.422, 3.909, 18.006], [9.804, 7.053, 22.081], [7.25, 7.766, 23.894], [5.975, 6.639, 22.942], [4.852, 6.847, 18.473], [9.918, 10.194, 21.827], [1.542, 3.575, 21.829], [2.018, 8.671, 23.782], [6.841, 2.007, 21.458], [5.216, 9.267, 19.098], [0.664, 6.945, 23.542], [1.761, 6.835, 21.844], [1.836, 1.783, 20.138], [6.189, 7.495, 19.942], [2.232, 6.792, 18.065], [1.93, 5.05, 23.852], [3.427, 1.548, 18.59], [2.483, 5.107, 20.031], [5.689, 8.673, 13.027], [8.436, 1.277, 18.276], [2.394, 10.286, 18.648], [8.757, 5.263, 22.083], [7.517, 6.865, 18.442], [1.079, 3.615, 19.669], [8.685, 3.529, 14.049], [1.082, 6.807, 19.864], [3.061, 5.196, 22.143], [0.549, 3.407, 23.523], [5.112, 3.782, 19.235], [8.42, 8.562, 22.489], [9.933, 1.442, 23.81], [3.387, 8.451, 18.362], [10.266, 5.062, 20.395], [4.095, 9.147, 16.649], [7.417, 10.356, 22.486], [3.95, 5.011, 18.325], [9.954, 5.233, 23.864], [7.782, 9.844, 17.316], [5.434, 8.411, 21.705], [7.477, 6.882, 21.491], [7.614, 9.042, 20.234], [3.979, 6.786, 23.204], [4.345, 0.043, 22.39], [3.477, 1.638, 14.141], [0.212, 8.596, 19.781], [8.75, 5.013, 18.696], [4.411, 1.319, 20.267], [4.749, 1.377, 17.131], [0.725, 10.292, 23.416], [10.066, 6.586, 18.506], [8.046, 1.356, 12.676], [0.563, 3.87, 15.26], [0.594, 6.583, 13.774], [10.016, 10.448, 18.28], [3.326, 10.21, 14.991], [9.36, 10.411, 10.942], [10.252, 4.71, 13.38], [5.197, 2.992, 15.062], [2.594, 3.362, 18.141], [4.942, 4.962, 16.556], [0.674, 6.276, 16.296], [7.894, 9.79, 13.838], [5.886, 4.724, 13.405], [6.539, 6.303, 16.512], [6.67, 0.844, 19.009], [9.838, 10.052, 15.281], [1.47, 2.084, 14.41]]}, "structure_after_r2SCAN": {"cell_angstrom": [10.5, 10.5, 29.0], "elements": "O O Si Si Si O O O Si O O Si O O Si O Si O Si Si O O O O O Si O Si O O O O Si O Si Si O O Si O O O O Si O O O O O O Si O O Si O O O O O O Si O Si O Si Si O O O Si Si O O O O O O O Hf O O Hf O Hf O Hf Hf O Hf O Hf Hf O O Hf O O O Hf O O O O O O Hf O O Hf O O Hf O O Hf O Hf O Hf O Hf Hf Hf O Hf O Hf O O O Hf O O O O O O O O O Hf O O Hf O Sr O O O In O In Sr O O Sr O O In O Sr In", "tags": "111000111001100110111010000111100000001000100111101011110011111010111000221111211121221112211211222122211221112111112111122122111212121122111112111111111111111111", "positions_angstrom": [[4.966, 8.62, 10.252], [10.297, 1.33, 8.911], [0.879, 6.361, 10.706], [5.177, 0.056, 6.772], [10.236, 8.836, 7.157], [8.065, 0.122, 8.471], [3.484, 3.218, 11.737], [1.36, 0.184, 10.643], [6.304, 8.928, 14.292], [1.141, 4.42, 7.551], [4.697, 5.555, 5.591], [1.931, 3.402, 11.306], [8.446, 1.192, 15.696], [2.021, 5.082, 5.186], [1.091, 3.98, 5.985], [1.85, 7.228, 11.64], [6.12, 8.585, 11.463], [6.965, 6.523, 6.734], [9.424, 10.522, 9.31], [4.818, 4.483, 9.368], [1.138, 6.53, 9.133], [5.476, 10.496, 8.334], [8.0, 6.655, 9.143], [4.266, 1.364, 6.372], [8.49, 2.088, 6.742], [3.159, 6.142, 5.717], [2.283, 10.496, 5.401], [5.324, 10.191, 9.913], [1.209, 4.828, 11.056], [1.831, 2.639, 9.894], [5.457, 5.098, 10.738], [9.384, 10.019, 6.362], [2.674, 8.983, 5.915], [4.204, 9.258, 6.492], [2.622, 1.268, 6.385], [8.585, 3.684, 6.398], [8.774, 4.814, 7.578], [2.877, 6.382, 7.304], [1.358, 1.227, 9.343], [6.706, 0.15, 6.165], [2.934, 7.616, 5.033], [1.292, 8.655, 6.746], [0.097, 8.798, 12.302], [8.154, 0.487, 6.893], [1.854, 2.555, 5.806], [9.793, 6.513, 10.985], [3.248, 4.89, 9.305], [6.055, 7.728, 15.335], [4.894, 2.878, 9.533], [9.471, 7.399, 6.965], [4.674, 2.344, 11.042], [7.084, 4.106, 5.807], [7.852, 4.945, 11.444], [0.21, 10.307, 11.804], [6.66, 10.1, 10.922], [7.298, 7.503, 11.413], [10.009, 3.853, 5.552], [5.543, 4.683, 7.955], [1.862, 8.434, 14.174], [0.966, 2.954, 12.493], [8.212, 6.391, 10.718], [6.034, 2.784, 11.892], [1.077, 7.693, 13.018], [2.164, 1.002, 7.944], [6.33, 4.485, 12.045], [2.068, 5.464, 8.367], [1.544, 0.63, 15.934], [4.413, 0.773, 10.75], [5.441, 10.211, 14.893], [8.352, 6.4, 7.597], [6.032, 5.204, 6.481], [10.206, 9.215, 8.738], [8.797, 2.9, 21.889], [1.291, 9.761, 21.27], [8.869, 1.155, 19.716], [8.006, 4.92, 15.965], [10.529, 0.679, 13.124], [9.219, 7.823, 16.172], [2.733, 8.161, 21.719], [7.355, 2.833, 17.309], [7.117, 4.069, 19.92], [8.446, 8.038, 17.912], [9.375, 8.245, 23.534], [5.337, 3.34, 20.669], [1.321, 1.166, 23.195], [2.502, 1.125, 21.532], [5.315, 9.812, 17.096], [4.474, 5.326, 20.693], [8.848, 3.096, 15.715], [3.55, 2.943, 21.685], [8.108, 0.982, 21.684], [-0.059, -0.403, 19.582], [2.29, 7.665, 19.87], [6.232, 4.317, 22.43], [5.364, -0.388, 20.503], [9.793, 3.421, 17.605], [9.188, 6.595, 21.648], [6.634, 7.308, 23.46], [5.359, 6.181, 22.509], [4.151, 6.385, 18.166], [9.302, 9.736, 21.394], [0.926, 3.117, 21.396], [1.402, 8.213, 23.349], [6.176, 1.551, 21.102], [4.637, 8.809, 18.783], [0.048, 6.487, 23.109], [1.145, 6.377, 21.41], [1.13, 1.329, 19.638], [5.58, 7.003, 19.517], [1.554, 6.42, 17.649], [1.314, 4.592, 23.418], [2.559, 0.998, 17.962], [1.893, 4.697, 19.594], [5.429, 8.57, 12.895], [7.89, 0.896, 17.86], [1.662, 9.689, 18.276], [8.141, 4.805, 21.65], [6.85, 6.347, 17.952], [0.511, 3.209, 19.264], [8.485, 3.23, 13.634], [0.443, 6.388, 19.459], [2.445, 4.738, 21.71], [-0.067, 2.949, 23.09], [4.614, 3.392, 18.814], [7.804, 8.104, 22.055], [9.317, 0.984, 23.377], [2.798, 7.968, 17.977], [9.649, 4.613, 19.959], [3.631, 8.794, 16.359], [6.801, 9.898, 22.053], [3.418, 4.525, 17.898], [9.338, 4.775, 23.43], [7.251, 9.556, 16.949], [4.818, 7.953, 21.272], [6.864, 6.419, 21.059], [7.054, 8.534, 19.733], [3.363, 6.328, 22.77], [3.729, -0.415, 21.957], [3.279, 1.344, 13.814], [-0.489, 8.145, 19.374], [8.088, 4.588, 18.265], [3.652, 0.788, 19.72], [4.211, 0.983, 16.822], [0.109, 9.834, 22.983], [9.394, 6.148, 18.114], [7.913, 1.02, 12.838], [0.255, 3.645, 14.991], [0.281, 6.351, 13.532], [9.468, 10.059, 17.82], [3.127, 10.04, 14.817], [9.307, 10.505, 10.916], [10.037, 4.429, 13.076], [5.066, 2.484, 15.04], [1.995, 2.956, 17.726], [4.425, 4.522, 16.14], [0.007, 5.968, 15.97], [7.745, 9.39, 13.803], [5.993, 4.866, 13.537], [6.09, 5.74, 15.697], [6.138, 0.466, 18.684], [9.866, 9.782, 15.301], [1.382, 1.983, 14.372]]}, "run_times": ["melt and quench of 2 cells with the learned potential PET-MAD, 64 runs (162 atoms): 3,182 to 5,678 s each on 4 vCPUs (AMD EPYC, Intel Xeon).", "r²SCAN relaxation, 128 runs (162 atoms): 132 to 921 s each on 16 vCPUs (AMD EPYC, Intel Xeon).", "HSE06 single point, 4 runs (162 atoms): 503 to 770 s each on 16 vCPUs (AMD EPYC)."]}